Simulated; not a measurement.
{"formula": "Sr4Ca5", "space_group": "I4/mmm", "property": "magnetic moments under pressure", "method": {"name": "r²SCAN, from cells of slightly less and more volume with the shape and atoms relaxed, at 0 K", "program": "dft", "known_error": "In our tests of r²SCAN on three strongly magnetic metals, the net moment's fall with pressure was within 12% of the measured one in two of them, but three times too small in YFe₂, and in 29 crystals whose d ln m/d ln V was 1 or more, another meta-GGA found no magnetic order in half, and typically differed by a factor of two in the rest."}, "caution": "Some of these results are doubtful; see the notes after them.", "values": {"log_moment_slope_with_log_volume": 0.31, "hydrostatic_bulk_modulus_GPa": 14.8}, "structure": {"cell": {"a": 12.277, "c": 5.836}, "sites": [["Sr", "8i", 0.3252, 0, 0], ["Ca", "2a", 0, 0, 0], ["Ca", "8h", 0.3367, 0.3367, 0]], "relaxed_in": "r²SCAN", "starting_structure": "a calculated one from the Alexandria database"}, "ground_state": {"method": "r²SCAN", "program": "dft", "energy_above_hull_meV_per_atom": 26, "magnetic_order": "ferromagnetic", "kind_of_order_is_decided_in_this_method": false}, "notes_on_the_results": {"notes": ["With 2% less and more volume (steps of 0.02 in ln V), and the shape and atoms relaxed, in the same magnetic order, the pressure changes by +0.30 and −0.29 GPa, which is a bulk modulus of 14.8 GPa. Each 1% of volume changes a by 0.33% and c by 0.34%.", "The integral of the spin density's size, which is 0.16 μB per atom, changes by −0.45% when squeezed and by +0.79% when stretched, so d ln m/d ln V is 0.31. The net moment changes by −0.001 and +0.003 μB per formula unit.", "Its elastic constants didn't settle whether the structure is mechanically stable, and these results are for it with its symmetry kept.", "The remaining notes are on the crystal's structure and ground state.", "The magnetic order is undecided, since the lowest states are too close to rank with confidence. DFT often gives a metal weak moments that the real one lacks, so this one's may not be real."]}, "run_times": {"this_property": ["r²SCAN relaxation in a fixed cell, 7 runs (9 atoms, 192 k-points, spin-polarised): from 17 s (1 step) to 47 s (2 steps) on 16 vCPUs (AMD EPYC), summing to 3.6 min."]}}